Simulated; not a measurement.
{"formula": "K3AcBi2S6", "space_group": "C2/m", "property": "band gap", "method": {"name": "HSE06, without phonons or spin–orbit coupling, but for the values that name the coupling", "program": "dft", "known_error": "In our tests on 56 compounds of Tl, Pb or Bi, HSE06 without spin–orbit coupling missed the measured gap by 0.5 eV on average, and was usually too wide."}, "notes": ["The change that spin–orbit coupling makes to the gap is from HSE06 made self-consistent with it.", "In our tests on 16 gaps under 4 eV, HSE06 with the coupling was 0.2 eV narrower than measured on average, and it can be 1 eV narrower in an ionic crystal.", "Coordinates of k are in the reciprocal axes of the conventional cell."], "structure": {"cell": {"a": 7.283, "b": 12.619, "c": 7.725, "beta": 108.37}, "sites": [["K", "2a", 0, 0, 0], ["K", "4g", 0, 0.3337, 0], ["Bi", "4h", 0, 0.1668, 0.5], ["Ac", "2d", 0, 0.5, 0.5], ["S", "4i", 0.2262, 0, 0.7158], ["S", "8j", 0.2447, 0.3269, 0.7152]], "relaxed_in": "r²SCAN+rVV10", "starting_structure": "a calculated one from the Alexandria database"}, "values": {"band_gap_eV": 3.09, "gap_type": "direct", "valence_top_at": "zone-boundary point k = (0, 0, 0.5)", "conduction_bottom_at": "zone-boundary point k = (0, 0, 0.5)", "least_direct_gap_eV": 3.09, "band_gap_with_spin_orbit_eV": 2.39, "least_direct_gap_with_spin_orbit_eV": 2.39}, "ground_state": {"method": "r²SCAN+rVV10", "program": "dft", "energy_above_hull_meV_per_atom": 0, "band_gap_eV": 2.73, "band_gap_with_spin_orbit_eV": 2.06, "magnetic_order": "none"}, "notes_on_the_results": {"notes": ["The valence bands are as high at Γ, to within 0.01 eV."]}, "run_times": {"this_property": ["HSE06 single point with band energies (12 atoms, 30 k-points, bands at 5 k-points): 30 s on 16 vCPUs (Intel Xeon).", "HSE06 single point (12 atoms, 18 k-points): 14 s on 16 vCPUs (Intel Xeon).", "HSE06+SOC single point (12 atoms, 18 k-points): 5.8 min on 32 vCPUs (Intel Xeon).", "Together these used 3.3 vCPU-hours."]}}